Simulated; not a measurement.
{"formula": "Y2CoPt4Ge3", "space_group": "P-4m2", "property": "magnetic ground state among collinear orders", "method": {"name": "r²SCAN", "program": "dft", "known_error": "On metals of V to Ni other than oxides and halides in our tests, it told rightly whether a magnet has a net moment or is an antiferromagnet in 82 of 96, made strong magnets' net moments 14% too large on average, and gave moments to 13 of 22 that have no magnetic order. Its competing phases and elements may have used any of our builds. Put on one zero, their energies agreed within 0.13 meV per atom in nine of ten, but about one magnetic run in fifty ended in another state."}, "notes": ["The moments are spins alone, and a site's is that within a sphere whose radius is about 0.4 of its atom's shortest bond.", "A label such as Pt3 counts that element's sites, in the structure's order.", "The values with spin–orbit coupling rest on a further run, with no atom moved and the spins started along c. All the others leave it out.", "Moments that are too large can reverse the polarisation's sign, as they do in iron.", "r²SCAN puts the magnetic metals Cr, Fe and Co too low in energy beside many of their compounds, so one that has been made can seem unstable, most of all where that element is among its competing phases.", "In our tests r²SCAN made most magnetic metals' net moments too large, a few by over half. A weak moment can be several times too large, and even a large one may not be real."], "caution": "Some of these results are doubtful; see the notes after them.", "values": {"magnetic_order": "ferromagnetic", "kind_of_order_is_decided_in_this_method": false, "net_moment_μB_per_formula_unit": 2.17, "magnetisation_T": 0.14, "site_moments_μB": {"Co": 2.05, "Pt3": 0.09}, "spin_polarisation_at_fermi_level_percent": -7, "with_spin_orbit": {"sizes_of_spin_moments_μB": {"Co": 2.04}, "net_spin_moment_μB_per_formula_unit": 2.17}, "without_it_on_the_same_k_points": {"sizes_of_spin_moments_μB": {"Co": 2.03}, "net_spin_moment_μB_per_formula_unit": 2.13}, "list_of_orders": [{"order": "spins opposed in none of the Co–Co pairs at 4.20 Å and all at 10.25 Å", "energy_meV_per_magnetic_atom": -2.5}, {"order": "parallel spins", "energy_meV_per_magnetic_atom": 0}, {"order": "spins opposed in none of the Co–Co pairs at 4.20 Å and half at 10.25 Å", "energy_meV_per_magnetic_atom": 3.0}, {"order": "spins opposed in half of the Co–Co pairs at 4.20 Å and none at 10.25 Å", "energy_meV_per_magnetic_atom": 10.4}, {"order": "spins opposed in all of the Co–Co pairs at 4.20 Å and all at 10.25 Å", "energy_meV_per_magnetic_atom": 38}]}, "structure": {"cell": {"a": 4.2, "c": 10.251}, "sites": [["Y", "2g", 0, 0.5, 0.2436], ["Co", "1a", 0, 0, 0], ["Pt", "1c", 0.5, 0.5, 0.5], ["Pt", "1d", 0, 0, 0.5], ["Pt", "2g", 0, 0.5, 0.8686], ["Ge", "1b", 0.5, 0.5, 0], ["Ge", "2g", 0, 0.5, 0.6352]], "relaxed_in": "r²SCAN", "starting_structure": "a calculated one from the Alexandria database"}, "ground_state": {"method": "r²SCAN", "program": "dft", "energy_above_hull_meV_per_atom": 50}, "notes_on_the_results": {"notes": ["By their coarse meshes of k-points, the list's energies can be several meV off.", "The polarisation is averaged over about 0.1 eV, and is negative since it favours the minority spin.", "The magnetic order is undecided, since the lowest states are too close to rank with confidence. One of them has opposed spins and no net moment, and the values are for another.", "No state is clearly lower than this one, of those found from nine collinear starts. The list's distances and energies, per Co, are from rougher runs with fewer k-points, on the structure relaxed from parallel spins. With the full k-points, and relaxed only where that promised a gain, the best other state lies 0.3 meV per Co lower. That is so slight that parallel spins are shown by convention. The list leaves out further states, from +10.5 up."]}}